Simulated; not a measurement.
{"formula": "Nb0.5Gd0.5B2", "space_group": "P6/mmm", "property": "random alloy", "of": {"alloy": "Nb1-xGdxB2", "x": 0.5}, "method": {"name": "r²SCAN on a special quasirandom cell of 60 atoms, at 0 K and without the entropy of mixing", "program": "The DFT code, and icet 4.0 for the arrangement", "known_error": "We have no test on such alloys, and in our tests on eight alloys of two metals, the mixing energy missed the measured or fitted one by 17 meV per atom on average, and by 48 in Cu–Au."}, "notes": ["In our tests on metals, r²SCAN made strong magnets' moments 14% too large on average, and gave moments to many that have no magnetic order, which can also shift a mixing energy.", "The distances are means over each shared site's 12 nearest atoms."], "caution": "Some of these results are doubtful; see the notes after them.", "structure": {"cell": {"a": 3.178, "c": 3.639}, "sites": [[{"Nb": 0.5, "Gd": 0.5}, "1a", 0, 0, 0], ["B", "2d", "1/3", "2/3", 0.5]], "relaxed_in": "r²SCAN", "starting_structure": "one between the relaxed NbB2 and GdB2, both begun in the structure of NbB2, which is a calculated one from the Materials Project"}, "values": {"mixing_energy_meV_per_atom": -24.8, "interaction_parameter_eV_per_shared_site": -0.298, "formation_energy_eV_per_atom": -0.661, "net_spin_moment_μB_per_atom": 1.17, "mean_sizes_of_spin_moments_in_atomic_spheres_μB": {"Gd": 6.94, "Nb": 0.06}, "density_g_per_cm3": 7.65, "volume_Å3_per_atom": 10.61, "volume_above_vegards_law_percent": -1.5, "mean_nearest_neighbour_distances_Å": {"Nb–B": 2.55, "Gd–B": 2.61}}, "ground_state": {"method": "r²SCAN", "program": "dft", "energy_above_hull_meV_per_atom": 89}, "notes_on_the_results": {"notes": ["Among measured and predicted phases the hull is of GdNbB4 (P6/mmm), and lies 114 meV per atom below the end members in this structure, from which the mixing energy is taken.", "The mixing energy takes the end members on the cell's own k-points, and would be −25.0 meV per atom with them on their usual meshes. In our tests on small cells of metals, the k-points left errors of up to 4 meV per atom in the mixing energy.", "The cell's spins were started in the ferromagnetic order that was found for GdB2. No other start was tried, so a lower state may exist, and a real alloy's spins may be disordered. The mixing energy is taken from each end member's own lowest state, which for NbB2 has no moments.", "The structure is the supercell's average, in NbB2's symmetry, and the atoms lie up to 0.14 Å from its sites. A learned potential took the relaxation's first steps, and DFT finished it.", "The formation energy is relative to ferromagnetic hcp Gd, bcc Nb and α-rhombohedral B.", "The crystal lies 89 meV per atom above another structure of this formula, one from OQMD in space group P6/mmm. That structure has a formation energy of −0.750 eV per atom and 10.6 Å³ per atom, and is listed with 6 atoms in its primitive cell. On its own mesh of k-points, that structure's gap is zero in r²SCAN."]}, "run_times": {"this_property": ["r²SCAN single point, 4 runs (3 atoms): from 2 s (11×11×11 k-mesh, light settings) to 4 s (11×11×11 k-mesh, spin-polarised, light settings) on 4 vCPUs (AMD EPYC), summing to 12 s.", "r²SCAN relaxation, 2 runs (3 atoms, 6 steps): 4 s (1,584 k-points) and 8 s (8,820 k-points) on 4 vCPUs (AMD EPYC).", "r²SCAN single point with band energies (3 atoms, 2,028 k-points, bands at 540 k-points): 6 s on 4 vCPUs (AMD EPYC).", "The learned potential PET-OMat, first guess at the structure, which DFT may not use (3 atoms): 10 s on 4 vCPUs (AMD EPYC).", "r²SCAN single point, 19 runs: from 5 s (3 atoms, 294 k-points, spin-polarised) to 30 s (3 atoms, 3,000 k-points) on 4 vCPUs (Intel Xeon), summing to 3.5 min.", "r²SCAN single point, 7 runs (spin-polarised): from 3 s (12 atoms, 324 k-points, light settings) to 9.3 min (60 atoms, 150 k-points) on 16 vCPUs, summing to 10 min.", "r²SCAN relaxation, 5 runs (spin-polarised): from 8 s (3 atoms, 448 k-points, 2 steps) to 16 s (6 atoms, 605 k-points, 6 steps) on 4 vCPUs (Intel Xeon), summing to 60 s.", "r²SCAN relaxation, 7 runs (spin-polarised): from 5 s (6 atoms, 1,176 k-points, 4 steps) to 6.9 min (60 atoms, 4×4×4 k-mesh, 5 steps) on 16 vCPUs, summing to 8.1 min.", "r²SCAN single point with band energies (3 atoms, 20×20×20 k-mesh, bands at 414 k-points, spin-polarised): 40 s on 4 vCPUs (Intel Xeon).", "The learned potential PET-OMat, relaxations of the shaken end members, with the choice of their supercell (60 atoms): 27 s on 4 vCPUs (Intel Xeon).", "icet and the learned potential PET-OMat, search for a special quasirandom structure, and its relaxation to start DFT from (60 atoms): 21 s on 4 vCPUs (AMD EPYC).", "Together these used 5.4 vCPU-hours.", "Its runs, timed or not, include those on its pure end members."]}}